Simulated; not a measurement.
{"formula": "Si", "crystal": "Si", "space_group": "Fd-3m", "property": "how much a point defect lowers the lattice thermal conductivity", "of": {"defect": "Fe between the atoms", "charge": 0, "unpaired_electrons": 2, "masses_amu": {"Fe": 55.8}, "1e20_per_cm3_as_percent_of_the_atoms": 0.2}, "series": ["Defects between the atoms in Si, at a charge of 0, as scatterers of heat", "Fe between the atoms in Si, at each charge, as a scatterer of heat", "Fe between the atoms in different crystals, at a charge of 0, as a scatterer of heat"], "method": {"programs": "VASP 6.6.1 for the forces, phono3py 4.13 for three-phonon scattering and the Boltzmann equation, FourPhonon 1.3 for four-phonon scattering, and our own scripts for the sum over the three lowest branches, isotope scattering (by Tamura's formula), relaxations, force constants and T-matrix", "steps": ["The defect's spin and starting structure were taken from a separate search of ours in VASP, among several structures. By that search's energies in r²SCAN, set against HSE06's band edges, this is its stable charge for Fermi levels from 0.41 to 1.14 eV above the valence-band top, in a gap of 1.14 eV.", "It was relaxed in r²SCAN in supercells of 64 and 216 sites, and from r²SCAN's structure in HSE06 and in PBEsol in 64, each at that method's own lattice constants, with its spin held. Since one k-point can distort a defect in the small supercell, r²SCAN relaxed it there with 4 symmetric ones, and the force that one alone then leaves was taken out of the other two methods' relaxations. Its distances and stretching constants are given for the large supercell in r²SCAN, and for the small one in the other two. ", "In each of those, force constants were calculated for the guest and its first neighbours, and for any far-moved or spin-bearing atoms and their neighbours, by moves of ±0.02 Å, with symmetry used for equivalent atoms. HSE06 and PBEsol take the change from the small supercell to the large one from r²SCAN. Further out, to about 11 Å, the change in the force constants comes from the defect's strain and the pure crystal's third-order constants.", "Each phonon's rate of scattering is the T-matrix's, which holds to all orders for one defect in an endless crystal (after Mingo and others, 2010). It's averaged over the defect's orientations, multiplied by the concentration, and added to the phonon's other rates. A rate that is given for a frequency is a weighted mean over the phonons within about 12% of it, each scaled to it as the fourth power (or within about 20% and as the square, for the pure crystal's). So near a sharp resonance it can be far from the rate at that very frequency. Mass and bonds interfere, so their separate parts don't add up to the whole. A resonance here is a frequency at which one scattering channel's phase shift rises through an odd multiple of π/2, where that channel scatters as strongly as it can. It may be sharp or very broad, and is counted only if the shift goes on by at least 0.1π before it falls back. The shifts are found with the crystal's spectrum smoothed over about 0.2% of its highest frequency, so a resonance that needs a sharper feature of that spectrum, such as a flat band's edge, isn't counted. In 200 tests on coarser grids of frequencies and wavevectors, 96% gave the same result within 3%. In the others the lowest resonance moved by up to 60%, or was found on only one grid.", "The pure crystal was relaxed in each method, at 0 K and with no thermal expansion. HSE06's was relaxed in r²SCAN with the hybrid's change in the forces and stress added, as found in a supercell of 64 atoms.", "Its harmonic force constants come from moving each atom by ±0.02 Å, in r²SCAN in a supercell of 216 atoms. HSE06's and PBEsol's are those, plus the method's own difference from r²SCAN in 64 atoms. Each supercell has one k-point, away from Γ, and a cutoff of 420 eV.", "Its third- and fourth-order constants were fitted to the forces in small, randomly shaken supercells, in r²SCAN and in PBEsol. HSE06 has no fit of its own. It takes r²SCAN's, with the third order multiplied by 1.02, the ratio of the two methods' cubic forces in one shaken supercell.", "The conductivity is the lattice's alone, with three-phonon, four-phonon and natural isotope scattering, and is a mean over directions unless one is named. Relaxation times were summed over a mesh of 29,791 wavevectors, except in the three lowest branches, which our own script summed over 6,000 distinct ones that crowd towards Γ. There the three- and four-phonon rates are interpolated, with the three-phonon ones near Γ calculated on meshes two and four times as fine. For longer waves than were calculated, both are taken to fall as the square of the frequency. What the full solution of the Boltzmann equation adds to the relaxation times' result was taken from a mesh of 9,261 wavevectors, and the tunnelling between branches was added."], "known_error": "This method missed our pass mark against measurements at 300 K. For 11 impurities that give few free carriers, r²SCAN's added thermal resistivity is typically off by a factor of 1.6, either way, where the mark was 1.5. The worst three are off by 2.5 to 3, and the conductivity itself typically by 22%. Of 21 pairs of their samples that differ clearly, 15 are in the right order. A twelfth impurity gave no result. No interstitial is in that check. The change in the force constants is cut off beyond the nearest atoms, in every method alike. Against r²SCAN's own forces for a frozen sound wave, on ten dopants, that put the bonds' part of the scattering off by about 10% in the middle of the acoustic band, and by a typical factor of 1.5 (2.7 at worst) at the lowest frequencies tested, either way. Against published calculations of 12 defects, r²SCAN's added resistivity is within 40% for nine. For three shallow dopants it's about two to four times smaller than theirs, which we haven't explained."}, "results": {"r²SCAN": {"mean_conductivity_at_300_K_W_per_m_K": {"pure": 159, "1e17 per cm³": 159, "1e18 per cm³": 156, "1e19 per cm³": 139, "1e20 per cm³": 86.4, "1e21 per cm³": 34.1}, "defects_per_cm3_that_lower_it_by": {"a tenth": 7.7e+18, "half": 1.3e+20}, "with_1e20_defects_per_cm3": {"fall_at_300_K_percent": 46, "added_thermal_resistivity_at_300_K_m_K_per_kW": 5.3, "conductivity_at_300_K_with_part_of_the_scattering_W_per_m_K": {"the change of the bonds alone, as if the guest had no mass": 134}, "other_conductivities_W_per_m_K": {"at 200 K": {"pure": 285, "with_defects": 129}, "at 400 K": {"pure": 110, "with_defects": 66.9}, "at 600 K": {"pure": 67.1, "with_defects": 46.3}, "with boundaries that limit free paths to 20 nm, at 300 K": {"pure": 17.9, "with_defects": 14.1}, "with boundaries that limit free paths to 100 nm, at 300 K": {"pure": 46.2, "with_defects": 27.6}, "with boundaries that limit free paths to 1000 nm, at 300 K": {"pure": 95.0, "with_defects": 46.0}}, "below_which_half_of_the_heat_is_carried_by_relaxation_times_at_300_K": {"frequency_THz": {"pure": 3.1}, "free_path_nm": {"pure": 370}}, "mean_scattering_rates_of_phonons_at_300_K_per_ns": {"1 THz": {"by_the_defects": 0.12, "by_their_bonds_alone": 0.00085, "in_the_pure_crystal": 0.95}, "1.5 THz": {"by_the_defects": 0.7, "by_their_bonds_alone": 0.0076, "in_the_pure_crystal": 2.5}, "2 THz": {"by_the_defects": 2.9, "by_their_bonds_alone": 0.044, "in_the_pure_crystal": 5.5}, "3 THz": {"by_the_defects": 38, "by_their_bonds_alone": 1.2, "in_the_pure_crystal": 14}, "4 THz": {"by_the_defects": 86, "by_their_bonds_alone": 16, "in_the_pure_crystal": 41}, "6 THz": {"by_the_defects": 100, "by_their_bonds_alone": 34, "in_the_pure_crystal": 53}}}, "lowest_resonance": {"frequency_THz": 5.5}, "the_guest's_neighbours": [{"to": "4 Si", "distance_Å": 2.39, "stretching_constant_eV_per_Å2": 3.2}, {"to": "6 Si", "distance_Å": 2.73, "stretching_constant_eV_per_Å2": 0.9}], "principal_stiffnesses_against_moving_that_atom_alone_eV_per_Å2": {"Fe": [5.4, 5.4, 5.4]}}, "HSE06": {"mean_conductivity_at_300_K_W_per_m_K": {"pure": 167, "1e17 per cm³": 167, "1e18 per cm³": 165, "1e19 per cm³": 147, "1e20 per cm³": 91.1, "1e21 per cm³": 35.8}, "defects_per_cm3_that_lower_it_by": {"a tenth": 7.5e+18, "half": 1.3e+20}, "with_1e20_defects_per_cm3": {"fall_at_300_K_percent": 46, "added_thermal_resistivity_at_300_K_m_K_per_kW": 5.0, "conductivity_at_300_K_with_part_of_the_scattering_W_per_m_K": {"the change of the bonds alone, as if the guest had no mass": 140}, "other_conductivities_W_per_m_K": {"at 200 K": {"pure": 302, "with_defects": 136}, "at 400 K": {"pure": 116, "with_defects": 70.6}, "at 600 K": {"pure": 70.9, "with_defects": 48.9}, "with boundaries that limit free paths to 20 nm, at 300 K": {"pure": 18.1, "with_defects": 14.2}, "with boundaries that limit free paths to 100 nm, at 300 K": {"pure": 46.6, "with_defects": 28.0}, "with boundaries that limit free paths to 1000 nm, at 300 K": {"pure": 97.0, "with_defects": 47.0}}, "below_which_half_of_the_heat_is_carried_by_relaxation_times_at_300_K": {"frequency_THz": {"pure": 3.0}, "free_path_nm": {"pure": 440}}, "mean_scattering_rates_of_phonons_at_300_K_per_ns": {"1 THz": {"by_the_defects": 0.11, "by_their_bonds_alone": 0.002, "in_the_pure_crystal": 0.88}, "1.5 THz": {"by_the_defects": 0.7, "by_their_bonds_alone": 0.014, "in_the_pure_crystal": 2.3}, "2 THz": {"by_the_defects": 2.9, "by_their_bonds_alone": 0.07, "in_the_pure_crystal": 5.0}, "3 THz": {"by_the_defects": 37, "by_their_bonds_alone": 1.6, "in_the_pure_crystal": 13}, "4 THz": {"by_the_defects": 83, "by_their_bonds_alone": 19, "in_the_pure_crystal": 39}, "6 THz": {"by_the_defects": 100, "by_their_bonds_alone": 38, "in_the_pure_crystal": 56}}}, "lowest_resonance": {"frequency_THz": 5.5}, "the_guest's_neighbours": [{"to": "4 Si", "distance_Å": 2.39, "stretching_constant_eV_per_Å2": 3.1}, {"to": "6 Si", "distance_Å": 2.73, "stretching_constant_eV_per_Å2": 1.1}], "principal_stiffnesses_against_moving_that_atom_alone_eV_per_Å2": {"Fe": [5.5, 5.5, 5.5]}}, "PBEsol": {"mean_conductivity_at_300_K_W_per_m_K": {"pure": 127, "1e17 per cm³": 127, "1e18 per cm³": 126, "1e19 per cm³": 113, "1e20 per cm³": 74.2, "1e21 per cm³": 30.7}, "defects_per_cm3_that_lower_it_by": {"a tenth": 8.9e+18, "half": 1.6e+20}, "with_1e20_defects_per_cm3": {"fall_at_300_K_percent": 42, "added_thermal_resistivity_at_300_K_m_K_per_kW": 5.6, "conductivity_at_300_K_with_part_of_the_scattering_W_per_m_K": {"the change of the bonds alone, as if the guest had no mass": 109}, "other_conductivities_W_per_m_K": {"at 200 K": {"pure": 231, "with_defects": 112}, "at 400 K": {"pure": 87.3, "with_defects": 56.5}, "at 600 K": {"pure": 52.9, "with_defects": 38.5}, "with boundaries that limit free paths to 20 nm, at 300 K": {"pure": 15.3, "with_defects": 12.2}, "with boundaries that limit free paths to 100 nm, at 300 K": {"pure": 36.2, "with_defects": 23.1}, "with boundaries that limit free paths to 1000 nm, at 300 K": {"pure": 73.1, "with_defects": 38.7}}, "below_which_half_of_the_heat_is_carried_by_relaxation_times_at_300_K": {"frequency_THz": {"pure": 2.6}, "free_path_nm": {"pure": 540}}, "mean_scattering_rates_of_phonons_at_300_K_per_ns": {"1 THz": {"by_the_defects": 0.15, "by_their_bonds_alone": 0.0054, "in_the_pure_crystal": 1.1}, "1.5 THz": {"by_the_defects": 0.91, "by_their_bonds_alone": 0.031, "in_the_pure_crystal": 2.8}, "2 THz": {"by_the_defects": 3.9, "by_their_bonds_alone": 0.13, "in_the_pure_crystal": 6.3}, "3 THz": {"by_the_defects": 47, "by_their_bonds_alone": 8.8, "in_the_pure_crystal": 21}, "4 THz": {"by_the_defects": 76, "by_their_bonds_alone": 44, "in_the_pure_crystal": 66}, "6 THz": {"by_the_defects": 110, "by_their_bonds_alone": 58, "in_the_pure_crystal": 84}}}, "lowest_resonance": {"frequency_THz": 5.3}, "the_guest's_neighbours": [{"to": "4 Si", "distance_Å": 2.39, "stretching_constant_eV_per_Å2": 3.1}, {"to": "6 Si", "distance_Å": 2.71, "stretching_constant_eV_per_Å2": 0.7}], "principal_stiffnesses_against_moving_that_atom_alone_eV_per_Å2": {"Fe": [5.1, 5.1, 5.1]}}}, "agreement": "At 300 K, 1e20 of these defects per cm³ lower the mean conductivity by 46% in r²SCAN, 46% in HSE06 and 42% in PBEsol. So the methods agree closely on the added resistivity, whose largest value is 1.12 times the smallest. The lowest resonance is at 5.5 THz in r²SCAN, 5.5 THz in HSE06 and 5.3 THz in PBEsol.", "structure": {"host": {"cell_in_Å": {"r²SCAN": {"a": 5.44}, "HSE06": {"a": 5.432}, "PBEsol": {"a": 5.436}}, "sites_in_r²SCAN": [["Si", "8a", 0.125, 0.125, 0.125]], "origin_choice": 2, "starting_structure": "a measured one from the Crystallography Open Database"}, "the_guest's_place_in_r²SCAN_as_fractions_of_the_cell": [0.875, 0.375, 0.875], "nearby_atoms_in_r²SCAN_in_Å_from_the_guest_with_x_along_a_and_y_in_the_plane_of_a_and_b": [["Fe", 0.0, 0.0, 0.0], ["Si", 1.38, -1.38, 1.38], ["Si", 1.38, 1.38, -1.38], ["Si", -1.38, -1.38, -1.38], ["Si", -1.38, 1.38, 1.38], ["Si", 2.73, 0.0, 0.0], ["Si", 0.0, 0.0, 2.73], ["Si", 0.0, -2.73, 0.0], ["Si", 0.0, 2.73, 0.0], ["Si", 0.0, 0.0, -2.73], ["Si", -2.73, 0.0, 0.0]]}, "notes": {"on all the methods": ["These values are for this defect alone, spread at random, with no clusters or precipitates. The higher concentrations may be far more than the crystal can dissolve.", "Scattering by the defect's spin, or by its hopping between equivalent distortions, is left out.", "Spin–orbit coupling is left out.", "In r²SCAN, the added resistivity at 1e20 per cm³ changes by 2.2% without the finest mesh of wavevectors, by relaxation times.", "In the small supercell, one k-point leaves a force of up to 0.12 eV/Å in r²SCAN on the structure that was relaxed with several. So the defect feels its periodic images strongly there, and the other methods' differences from r²SCAN are less sure.", "The pure crystal's own force constants and scattering rates were calculated once beforehand, in 83 core-hours, which the runs below leave out."], "on r²SCAN": ["Left free, it lost some of the symmetry of r²SCAN's structure in the small supercell, but gained under 1 meV by that. The single k-point lacks that symmetry too and is the likely cause, so it was relaxed again with the symmetry held, and that is the structure used."]}, "run_times": ["r²SCAN relaxation in VASP, 3 runs (65 to 217 atoms): 836 to 1,427 s each on 32 vCPUs (AMD EPYC, Intel Xeon).", "r²SCAN relaxation in VASP (65 atoms): 156 s on 16 vCPUs (AMD EPYC).", "r²SCAN force constants in VASP (65 atoms): 1,380 s on 16 vCPUs (AMD EPYC).", "the change in the force constants, and the supercell's stability, 4 runs: 1 to 3 s each on 4 vCPUs (AMD EPYC, Intel Xeon).", "r²SCAN force constants in VASP, 3 runs (217 atoms): 2,139 to 3,084 s each on 32 vCPUs (AMD EPYC, Intel Xeon).", "the T-matrix, and the Boltzmann equation in phono3py, 3 runs: 256 to 412 s each on 16 vCPUs (AMD EPYC, Intel Xeon).", "the scattering's phase shifts, for any resonances, 3 runs: 79 to 91 s each on 16 vCPUs (Intel Xeon).", "HSE06 relaxation in VASP (65 atoms): 2,577 s on 16 vCPUs (AMD EPYC).", "HSE06 single point, with the orbitals' phases, in VASP (65 atoms): 2,193 s on 16 vCPUs (Intel Xeon).", "HSE06 force constants in VASP, 3 runs (65 atoms): 6,314 to 6,985 s each on 16 vCPUs (AMD EPYC).", "PBEsol relaxation in VASP (65 atoms): 155 s on 16 vCPUs (AMD EPYC).", "PBEsol force constants in VASP (65 atoms): 625 s on 16 vCPUs (AMD EPYC)."]}